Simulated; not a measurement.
{"formula": "C14H28N4O18S2V2", "space_group": "P-1", "property": "electric field gradients and quadrupole couplings", "method": {"name": "r²SCAN+rVV10", "program": "dft", "known_error": "In our tests on 74 crystals, none a known magnet or with a U, 83 quadrupole couplings lay typically 10% from the measured ones, but small ones can be far off, and in four salts with nearly degenerate d orbitals Fe's Mössbauer splittings were mostly 1.6 to 3 times too large."}, "notes": ["The gradients are for atoms at rest. Vzz is the tensor's principal value of largest size. A coupling is the size of eQVzz/h, for the isotope's tabulated quadrupole moment Q (Stone, IAEA, INDC(NDS)-0833, 2021). A site's number counts its element's sites in the structure's order.", "The gradients are those of the magnetic state, whose order, uneven filling of the orbitals or slight distortion can give a site a gradient or an asymmetry that the structure's symmetry forbids. Where it makes a site's atoms differ, the largest is given. An NQR line leaves out the hyperfine field of that order, which would split it.", "Our tests had no ²H, and no ¹⁴N in a molecule. Where water or a CH₃, NH₃ or NH₄ group turns, a measured coupling is an average, and can be far smaller.", "The remaining notes are on the crystal's structure and ground state.", "Without a U, the gap in r²SCAN+rVV10 of a compound with moments on an open d shell can be several times too narrow.", "r²SCAN+rVV10 can choose the wrong magnetic order, or give one to a crystal that really has none."], "caution": "Some of these results are doubtful; see the notes after them.", "structure": {"cell": {"a": 6.119, "b": 8.553, "c": 12.003, "alpha": 76.92, "beta": 75.5, "gamma": 82.09}, "sites": [["N", "2i", 0.0301, 0.116, 0.0658], ["N", "2i", 0.0684, 0.45, 0.2986], ["H", "2i", 0.0655, 0.4906, 0.3732], ["H", "2i", 0.0971, 0.546, 0.7102], ["H", "2i", 0.0786, 0.9063, 0.7516], ["H", "2i", 0.0646, 0.8728, 0.1481], ["H", "2i", 0.0944, 0.2045, 0.3781], ["H", "2i", 0.1245, 0.7107, 0.8358], ["H", "2i", 0.1161, 0.2017, -0.0044], ["H", "2i", 0.1599, 0.5274, 0.2284], ["H", "2i", 0.2923, 0.3199, 0.1149], ["H", "2i", 0.2816, 0.7753, 0.9699], ["H", "2i", 0.2867, 0.9767, 0.8846], ["H", "2i", 0.3229, 0.9607, 0.0912], ["H", "2i", 0.3393, 0.1219, 0.1945], ["H", "2i", 0.3547, 0.2955, 0.318], ["V", "2i", 0.3625, 0.8089, 0.3873], ["C", "2i", 0.0031, 0.8161, 0.8257], ["C", "2i", 0.159, 0.9542, 0.0732], ["C", "2i", 0.1893, 0.2854, 0.3035], ["C", "2i", 0.1926, 0.8953, 0.9599], ["C", "2i", 0.2181, 0.228, 0.1894], ["C", "2i", 0.3849, 0.4757, 0.5005], ["C", "2i", 0.4263, 0.9599, 0.558], ["O", "2i", 0.1298, 0.8888, 0.3556], ["O", "2i", 0.1858, 0.3624, 0.9054], ["O", "2i", 0.2515, 0.5871, 0.4569], ["O", "2i", 0.3053, 0.856, 0.5535], ["O", "2i", 0.3423, 0.3344, 0.5441], ["O", "2i", 0.3796, 0.5252, 0.7265], ["O", "2i", 0.4107, 0.6098, 0.1259], ["O", "2i", 0.4408, 0.0046, 0.6486], ["O", "2i", 0.455, 0.2322, 0.7651], ["S", "2i", 0.4038, 0.3823, 0.8191]], "relaxed_in": "r²SCAN+rVV10", "starting_structure": "a measured one from the Crystallography Open Database"}, "values": {"sites": {"N1": {"Vzz_1e21_V_per_m2": -3.49, "asymmetry": 0.09, "isotope": "14N", "quadrupole_coupling_size_MHz": 1.73, "highest_NQR_line_MHz": 1.33}, "N2": {"Vzz_1e21_V_per_m2": 2.04, "asymmetry": 0.41, "isotope": "14N", "quadrupole_coupling_size_MHz": 1.01, "highest_NQR_line_MHz": 0.861}, "H1": {"Vzz_1e21_V_per_m2": 2.99, "asymmetry": 0.04, "isotope": "2H", "quadrupole_coupling_size_MHz": 0.207, "highest_NQR_line_MHz": 0.157}, "H2": {"Vzz_1e21_V_per_m2": 2.44, "asymmetry": 0.03, "isotope": "2H", "quadrupole_coupling_size_MHz": 0.169, "highest_NQR_line_MHz": 0.128}, "H3": {"Vzz_1e21_V_per_m2": 2.64, "asymmetry": 0.1, "isotope": "2H", "quadrupole_coupling_size_MHz": 0.182, "highest_NQR_line_MHz": 0.141}, "H4": {"Vzz_1e21_V_per_m2": 2.61, "asymmetry": 0.07, "isotope": "2H", "quadrupole_coupling_size_MHz": 0.18, "highest_NQR_line_MHz": 0.138}, "H5": {"Vzz_1e21_V_per_m2": 2.66, "asymmetry": 0.07, "isotope": "2H", "quadrupole_coupling_size_MHz": 0.184, "highest_NQR_line_MHz": 0.141}, "H6": {"Vzz_1e21_V_per_m2": 2.61, "asymmetry": 0.11, "isotope": "2H", "quadrupole_coupling_size_MHz": 0.18, "highest_NQR_line_MHz": 0.14}, "H7": {"Vzz_1e21_V_per_m2": 1.77, "asymmetry": 0.01, "isotope": "2H", "quadrupole_coupling_size_MHz": 0.122, "highest_NQR_line_MHz": 0.092}, "H8": {"Vzz_1e21_V_per_m2": 2.6, "asymmetry": 0.04, "isotope": "2H", "quadrupole_coupling_size_MHz": 0.18, "highest_NQR_line_MHz": 0.136}, "H9": {"Vzz_1e21_V_per_m2": 2.6, "asymmetry": 0.02, "isotope": "2H", "quadrupole_coupling_size_MHz": 0.18, "highest_NQR_line_MHz": 0.136}, "H10": {"Vzz_1e21_V_per_m2": 2.6, "asymmetry": 0.08, "isotope": "2H", "quadrupole_coupling_size_MHz": 0.179, "highest_NQR_line_MHz": 0.138}, "H11": {"Vzz_1e21_V_per_m2": 2.53, "asymmetry": 0.08, "isotope": "2H", "quadrupole_coupling_size_MHz": 0.175, "highest_NQR_line_MHz": 0.135}, "H12": {"Vzz_1e21_V_per_m2": 2.74, "asymmetry": 0.07, "isotope": "2H", "quadrupole_coupling_size_MHz": 0.189, "highest_NQR_line_MHz": 0.145}, "H13": {"Vzz_1e21_V_per_m2": 2.77, "asymmetry": 0.04, "isotope": "2H", "quadrupole_coupling_size_MHz": 0.191, "highest_NQR_line_MHz": 0.146}, "H14": {"Vzz_1e21_V_per_m2": 2.65, "asymmetry": 0.08, "isotope": "2H", "quadrupole_coupling_size_MHz": 0.183, "highest_NQR_line_MHz": 0.141}, "V": {"Vzz_1e21_V_per_m2": 1.62, "asymmetry": 0.71, "Vzz_axis": "at 25° to its shortest bond (to O)", "isotope": "51V", "quadrupole_coupling_size_MHz": 2.04, "highest_NQR_line_MHz": 0.413}, "C1": {"Vzz_1e21_V_per_m2": 4.21, "asymmetry": 0.25}, "C2": {"Vzz_1e21_V_per_m2": 3.47, "asymmetry": 0.31}, "C3": {"Vzz_1e21_V_per_m2": 3.99, "asymmetry": 0.38}, "C4": {"Vzz_1e21_V_per_m2": 3.59, "asymmetry": 0.42}, "C5": {"Vzz_1e21_V_per_m2": -0.95, "asymmetry": 0.8}, "C6": {"Vzz_1e21_V_per_m2": 3.68, "asymmetry": 0.43}, "C7": {"Vzz_1e21_V_per_m2": 3.56, "asymmetry": 0.3}, "O1": {"Vzz_1e21_V_per_m2": -3.83, "asymmetry": 0.28, "isotope": "17O", "quadrupole_coupling_size_MHz": 2.37, "highest_NQR_line_MHz": 0.7}, "O2": {"Vzz_1e21_V_per_m2": 13.2, "asymmetry": 0.16, "isotope": "17O", "quadrupole_coupling_size_MHz": 8.19, "highest_NQR_line_MHz": 2.44}, "O3": {"Vzz_1e21_V_per_m2": 9.86, "asymmetry": 0.82, "isotope": "17O", "quadrupole_coupling_size_MHz": 6.1, "highest_NQR_line_MHz": 1.66}, "O4": {"Vzz_1e21_V_per_m2": -10.4, "asymmetry": 0.71, "isotope": "17O", "quadrupole_coupling_size_MHz": 6.45, "highest_NQR_line_MHz": 1.79}, "O5": {"Vzz_1e21_V_per_m2": -11.6, "asymmetry": 0.44, "isotope": "17O", "quadrupole_coupling_size_MHz": 7.16, "highest_NQR_line_MHz": 2.07}, "O6": {"Vzz_1e21_V_per_m2": 13.0, "asymmetry": 0.02, "isotope": "17O", "quadrupole_coupling_size_MHz": 8.05, "highest_NQR_line_MHz": 2.41}, "O7": {"Vzz_1e21_V_per_m2": 12.9, "asymmetry": 0.08, "isotope": "17O", "quadrupole_coupling_size_MHz": 7.99, "highest_NQR_line_MHz": 2.39}, "O8": {"Vzz_1e21_V_per_m2": -10.1, "asymmetry": 0.82, "isotope": "17O", "quadrupole_coupling_size_MHz": 6.27, "highest_NQR_line_MHz": 1.71}, "O9": {"Vzz_1e21_V_per_m2": 13.9, "asymmetry": 0.32, "isotope": "17O", "quadrupole_coupling_size_MHz": 8.59, "highest_NQR_line_MHz": 2.53}, "S": {"Vzz_1e21_V_per_m2": 3.1, "asymmetry": 0.36, "isotope": "33S", "quadrupole_coupling_size_MHz": 5.2, "highest_NQR_line_MHz": 2.66}}}, "ground_state": {"method": "r²SCAN+rVV10", "program": "dft", "energy_above_hull_meV_per_atom": 130, "magnetic_order": "antiferromagnetic"}, "notes_on_the_results": {"notes": ["By Löwdin's projections, V's d orbitals hold 3.28 electrons, and dxy + dx²−y² − (dxz + dyz)/2 − dz² is +0.20, with z along the axis of Vzz. These counts move charge from anions to cations, so they compare only between sites with like neighbours, and to about 0.03 electron. A positive imbalance makes Vzz more positive, but uneven p orbitals, which aren't counted, often outweigh it.", "Where the asymmetry is near 1, Vzz's sign and axis say little."]}, "run_times": {"this_property": ["r²SCAN+rVV10 single point with electric field gradients (68 atoms, 72 k-points, spin-polarised): 3.4 min on 16 vCPUs (AMD EPYC).", "r²SCAN+rVV10 single point (68 atoms, 72 k-points, spin-polarised): 3.8 min on 16 vCPUs (AMD EPYC).", "Together these used 1.9 vCPU-hours."]}}